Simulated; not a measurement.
{"formula": "YTiPt6", "space_group": "P4/mmm", "property": "electron–phonon coupling and superconductivity", "method": {"name": "Harmonic phonons and their coupling to the electrons by linear response in r²SCAN, without spin–orbit coupling, and then the isotropic Eliashberg equations, with an assumed μ* of 0.13, the conventional value (arXiv:cond-mat/9604124), which we take at the phonons' root mean square energy", "program": "dft", "known_error": "In our tests on 39 superconductors it gave 0.3 to 5.5 times the measured transition temperature, and typically 1.3 times, on 20 its λ was typically 1.5 times the value inferred from experiment, and a few metals that hardly superconduct, or don't, got transitions of up to 12 K."}, "notes": ["The mesh of phonons stands for a supercell 11 Å wide. The electrons' smearing of 0.4 eV, with which the phonons were calculated, can hide a weak charge-density wave. For the sums over the Fermi surface, the phonons and their coupling were interpolated onto a much denser mesh.", "With an eighth of the points on the mesh for the Fermi surface, λ comes out within 1%. The full mesh's density of states is within 3% of the converged one. The phonons' own mesh wasn't refined. At q = (0, 0, 0.5), q = (0.5, 0, 0.5) and q = (0.5, 0.5, 0.5) in the reciprocal axes of the cell that is given, where a distortion would double the primitive cell, the phonons are merely interpolated, so an instability there could be missed.", "Spin–orbit coupling is left out, which may matter with Pt.", "A transition temperature of zero means that none was found down to 0.1 K."], "structure": {"cell": {"a": 4.009, "c": 8.015}, "sites": [["Y", "1a", 0, 0, 0], ["Ti", "1b", 0, 0, 0.5], ["Pt", "1c", 0.5, 0.5, 0], ["Pt", "1d", 0.5, 0.5, 0.5], ["Pt", "4i", 0, 0.5, 0.2664]], "relaxed_in": "r²SCAN", "starting_structure": "a calculated one from the Alexandria database"}, "values": {"electron_phonon_coupling_lambda": 0.2, "lambda_by_the_element_that_moves": {"Y": 0.01, "Ti": 0.02, "Pt": 0.17}, "three_lowest_branches_share_of_lambda_percent": 27, "most_strongly_coupled_share_of_the_zone_that_gives_half_of_lambda_percent": 42, "superconducting_temperature_K": 0.0, "superconducting_temperature_at_other_mu_star_K": {"0.10": 0, "0.16": 0}, "superconducting_temperature_anisotropic_K": 0.0, "sommerfeld_coefficient_with_phonon_enhancement_mJ_per_K2_per_mol_of_formula_units": 9.7, "states_of_both_spins_at_fermi_level_per_eV_per_atom": 0.43, "plasma_energy_eV": 3.6, "root_mean_square_fermi_speed_1e6_m_per_s": 0.43, "coupling_weighted_logarithmic_mean_phonon_energy_meV": 12, "coupling_weighted_root_mean_square_phonon_energy_meV": 15, "lambda_times_mean_square_phonon_energy_meV2": 44, "phonon_energy_below_which_half_of_lambda_lies_meV": 13, "highest_phonon_energy_meV": 30}, "ground_state": {"method": "r²SCAN", "program": "dft", "energy_above_hull_meV_per_atom": 0, "magnetic_order": "none"}, "run_times": {"this_property": ["r²SCAN single point, 2 runs (8 atoms): 7 s (64 k-points) and 24 s (648 k-points) on 4 vCPUs (Intel Xeon).", "r²SCAN relaxation (8 atoms, 294 k-points, 4 steps): 20 s on 4 vCPUs (Intel Xeon).", "r²SCAN DFPT electron–phonon coupling with its ground state, Boltzmann resistivity and Eliashberg equations (8 atoms, 216 k-points, 8-point q-mesh, 4,096-point fine k- and q-mesh): 26 min on 60 vCPUs (Intel Xeon).", "Together these used 27 vCPU-hours."]}}